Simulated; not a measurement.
{"formula": "HfCoGa", "space_group": "P-62m", "property": "surface energy and work function", "of": {"face": "(1 1 -2 0)", "terminations": ["Ga, with 2 Hf at 0.47 Å beneath it as cut", "2 Ga, with 3 Co at 0.93 Å beneath it as cut"]}, "method": {"name": "r²SCAN on a slab", "program": "dft", "known_error": "In our r²SCAN tests on four faces of Fe and Ni, work functions were 0.25 to 1.0 eV too low, and Fe's mean surface energy matched measurement; other magnets' are untested."}, "notes": ["The slab was started in the crystal's magnetic order, and no other was tried at the face.", "The surface stress is rough: in our test on one face of a metal, it went from 0.8 to 1.9 N/m with the mesh and the thickness.", "The moments are sizes, for each element's outermost atoms, however deep those lie. Each is within a sphere whose radius is about 0.4 of its atom's shortest bond, so a change in that bond at the face changes the value by that alone.", "The slab's two sides differ, so its energy and stress are their means, and any pair of numbers is in the order of the terminations.", "The slab is bare and stoichiometric. A learned potential (PET-OMat) chose its cut and starting positions, from which r²SCAN relaxed it, with its middle held. A reconstruction may have been missed, and no other thickness was tried.", "The values leave out spin–orbit coupling.", "The remaining notes are on the crystal's structure and ground state.", "r²SCAN can give a metal moments that are too large, or that the real one lacks, and can choose the wrong order."], "caution": "The crystal's structure or ground state is in some doubt; see the notes after the results.", "values": {"mean_surface_energy_J_per_m2": 2.19, "work_function_eV": [4.07, 4.31], "mean_tensile_surface_stress_averaged_over_directions_N_per_m": 2.0, "outer_atoms_move_out_from_slab_middle_A": [{"Ga": 0.04}, {"Ga": -0.13}], "moment_within_spheres_of_topmost_atoms_μB": [{"Co": 0.84}, {"Co": {"least": 0.97, "greatest": 1.43}}], "their_moment_within_spheres_in_the_crystal_μB": [{"Co": 0.88}, {"Co": 0.88}]}, "structure": {"cell": {"a": 6.967, "c": 3.229}, "sites": [["Hf", "3f", 0.398, 0, 0], ["Co", "1a", 0, 0, 0], ["Co", "2d", "1/3", "2/3", 0.5], ["Ga", "3g", 0.7329, 0, 0.5]], "relaxed_in": "r²SCAN", "starting_structure": "a calculated one from the Materials Project", "slab": {"atoms": 27, "thickness_A": 10.5, "surface_cell": {"a": 3.23, "b": 12.07, "gamma": 90.0}}}, "ground_state": {"method": "r²SCAN", "program": "dft", "energy_above_hull_meV_per_atom": 0, "magnetic_order": "ferrimagnetic", "kind_of_order_is_decided_in_this_method": false}, "notes_on_the_results": {"notes": ["The cut breaks 25.7 Hf–Ga (2.84 to 2.94 Å), 12.8 Hf–Co (2.67 to 2.77 Å) and 10.3 Co–Ga (2.58 to 2.59 Å) bonds per nm², for the two new faces together.", "Another cut of this face gives 2.23 J/m², as the mean of its two sides.", "The remaining notes are on the crystal's structure and ground state.", "The magnetic order is undecided, since most of the net moment is that of Co spins, alone or in chains or layers, on which the other spins' couplings largely cancel, and no order was obtained that differs only in that these alternate."]}, "run_times": {"this_property": ["The learned potential PET-OMat, first guess at the structure, which DFT may not use (9 atoms): 9 s on 4 vCPUs (AMD EPYC).", "The learned potential PET-OMat, screening and relaxations of candidate slabs, 3 runs (at most 96 atoms): from 75 s (1 face) to 4.2 min (10 faces) on 16 vCPUs (AMD EPYC), summing to 7.4 min.", "r²SCAN relaxation in a fixed cell, 6 runs (spin-polarised, cell with vacuum): from 2.0 min (18 atoms, 72 k-points, 6 steps) to 13 min (45 atoms, 25 k-points, 8 steps) on 16 vCPUs (AMD EPYC), summing to 37 min.", "r²SCAN single point, 10 runs (spin-polarised): from 75 s (9 atoms, 1,496 k-points) to 18 min (45 atoms, 64 k-points, cell with vacuum) on 16 vCPUs, summing to 50 min.", "r²SCAN single point (9 atoms, 1,792 k-points, spin-polarised): 10 s on one H100 GPU.", "Together these used 25 vCPU-hours and 10 s of an H100.", "These runs were for 6 cuts of its faces together."]}}